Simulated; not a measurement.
{"material": "amorphous Zr₀.₉Ta₀.₁O₂.₀₅ on 4H-SiC", "family": "amorphous insulators on GaN and silicon carbide", "design": {"channel": "4H-SiC", "host": "Zr", "guest": "Ta", "share": 0.1, "nitrogen": 0}, "what": "one periodic stack of amorphous Zr₀.₉Ta₀.₁O₂.₀₅ and 4H-SiC(0001), with two interfaces", "formula": "Ta4Zr31C120H24O84Si120", "method": "Quenched from the melt with the learned potential PET-MAD, and partly relaxed in r²SCAN with the channel's inner planes held. The barriers use this stack's line-up, HSE06 edges for the channel, and dielectric-dependent PBE0 edges for the vibrating glass. The channel is two mirrored halves, whose backs are capped with hydrogen and face each other across a gap.", "check_against_measurements": {"summary": "Barriers for holes were compared with 18 photoemission values from three groups, mostly of simple oxides on GaN. A change of insulator within one group's values was 0.63 eV off, against 1.03 eV for predicting no change, but among the metal oxides alone it was hardly better than predicting no change. Barriers for electrons failed the same check (1.6 eV off, no better than no change), and oxynitrides, the interface's own dipole and the other properties are unchecked.", "properties": {"barrier for holes": {"bar": "missed, with an error in a change of 0.63 eV, where 0.5 was allowed and predicting no change gives 1.03", "least_change_taken_as_resolved": "0.65 eV"}}, "failed": {"barrier for electrons": "an error in a change of 1.63 eV, against a bar of 0.50 and 1.60 for predicting no change"}}, "known_limit": "Against 12 measured cases on GaN and SiC, ten of this method's conduction edges were within about 0.8 eV, as often high as low. MgO's was about 3 eV too low, and that of an oxide of Al and Ti 1.5 eV too high. So a change in the barrier for electrons between insulators was no better than predicting none.", "caveats": ["By our own rule, a cell is partly crystallised if its cations' strongest Bragg peak is over half a perfect crystal's. Glassy ones have 0.15 to 0.4 of it, and some lie between.", "The hybrid's gaps of these glasses can miss those of real films by about 2 eV either way. Silica's is 9.9 eV against a measured 8.9 (Afanas'ev and Stesmans, 2000), and MgO's barriers on GaN are 2.3 eV for holes and 0.1 for electrons, against a measured 1.2 and 2.8 (Supardan and colleagues, 2019)."], "quench_ps": 13.8, "partly_crystallised": false, "strongest_bragg_peak_of_the_cations": 0.393, "barriers_ev": {"electrons": 0.117, "holes": 2.193}, "r2scan_gap_at_one_k_point_ev": 2.253, "largest_force_left_ev_angstrom": 0.203, "structure_from_learned_potential": {"lattice_angstrom": [[9.228, 5.328, 0.0], [-9.228, 5.328, 0.0], [0.0, 0.0, 46.282]], "sites_fractional": [["Si", 0.0004, 0.5048, 0.5922], ["Si", 0.1661, 0.8357, 0.5921], ["Si", 0.9972, 0.0012, 0.5922], ["Si", 0.1653, 0.3384, 0.5914], ["Si", 0.3341, 0.6721, 0.5937], ["Si", 0.3306, 0.1723, 0.5908], ["Si", 0.5, 0.506, 0.592], ["Si", 0.6683, 0.837, 0.5925], ["Si", 0.4977, 0.0049, 0.5927], ["Si", 0.6639, 0.3328, 0.5918], ["Si", 0.833, 0.6685, 0.5919], ["Si", 0.8332, 0.1678, 0.5926], ["C", 0.1679, 0.6694, 0.5788], ["C", 0.3315, 0.0041, 0.5784], ["C", 0.1633, 0.1697, 0.5783], ["C", 0.3335, 0.5053, 0.579], ["C", 0.5001, 0.8371, 0.5797], ["C", 0.4997, 0.3381, 0.5783], ["C", 0.6669, 0.6703, 0.5784], ["C", 0.8321, 0.0022, 0.5784], ["C", 0.6667, 0.1682, 0.5789], ["C", 0.8321, 0.5006, 0.5787], ["C", 0.9995, 0.8353, 0.5788], ["C", 0.998, 0.3362, 0.5786], ["Si", 0.1671, 0.667, 0.538], ["Si", 0.3329, 0.0005, 0.5378], ["Si", 0.1658, 0.167, 0.5376], ["Si", 0.3335, 0.5013, 0.5379], ["Si", 0.4998, 0.8338, 0.5383], ["Si", 0.5002, 0.3344, 0.5376], ["Si", 0.6667, 0.6673, 0.5378], ["Si", 0.8328, 0.0002, 0.5378], ["Si", 0.6668, 0.1668, 0.5379], ["Si", 0.8331, 0.4999, 0.5378], ["Si", 0.9999, 0.8336, 0.5379], ["Si", 0.9994, 0.3337, 0.5378], ["C", 0.1667, 0.5, 0.5242], ["C", 0.3333, 0.8333, 0.5242], ["C", 0.1667, 1.0, 0.5242], ["C", 0.3333, 0.3333, 0.5242], ["C", 0.5, 0.6667, 0.5242], ["C", 0.5, 0.1667, 0.5242], ["C", 0.6667, 0.5, 0.5242], ["C", 0.8333, 0.8333, 0.5242], ["C", 0.6667, 1.0, 0.5242], ["C", 0.8333, 0.3333, 0.5242], ["C", 0.0, 0.6667, 0.5242], ["C", 0.0, 0.1667, 0.5242], ["Si", 0.1667, 0.5, 0.4833], ["Si", 0.3333, 0.8333, 0.4833], ["Si", 0.1667, 1.0, 0.4833], ["Si", 0.3333, 0.3333, 0.4833], ["Si", 0.5, 0.6667, 0.4833], ["Si", 0.5, 0.1667, 0.4833], ["Si", 0.6667, 0.5, 0.4833], ["Si", 0.8333, 0.8333, 0.4833], ["Si", 0.6667, 1.0, 0.4833], ["Si", 0.8333, 0.3333, 0.4833], ["Si", 0.0, 0.6667, 0.4833], ["Si", 0.0, 0.1667, 0.4833], ["C", 0.1667, 0.6667, 0.4697], ["C", 0.3333, 0.0, 0.4697], ["C", 0.1667, 0.1667, 0.4697], ["C", 0.3333, 0.5, 0.4697], ["C", 0.5, 0.8333, 0.4697], ["C", 0.5, 0.3333, 0.4697], ["C", 0.6667, 0.6667, 0.4697], ["C", 0.8333, 0.0, 0.4697], ["C", 0.6667, 0.1667, 0.4697], ["C", 0.8333, 0.5, 0.4697], ["C", 0.0, 0.8333, 0.4697], ["C", 0.0, 0.3333, 0.4697], ["Si", 0.1667, 0.6667, 0.4289], ["Si", 0.3333, 0.0, 0.4289], ["Si", 0.1667, 0.1667, 0.4289], ["Si", 0.3333, 0.5, 0.4289], ["Si", 0.5, 0.8333, 0.4289], ["Si", 0.5, 0.3333, 0.4289], ["Si", 0.6667, 0.6667, 0.4289], ["Si", 0.8333, 0.0, 0.4289], ["Si", 0.6667, 0.1667, 0.4289], ["Si", 0.8333, 0.5, 0.4289], ["Si", 0.0, 0.8333, 0.4289], ["Si", 0.0, 0.3333, 0.4289], ["C", 1.0, 0.5, 0.4154], ["C", 0.1667, 0.8333, 0.4154], ["C", 0.0, 0.0, 0.4154], ["C", 0.1667, 0.3333, 0.4154], ["C", 0.3333, 0.6667, 0.4154], ["C", 0.3333, 0.1667, 0.4154], ["C", 0.5, 0.5, 0.4154], ["C", 0.6667, 0.8333, 0.4154], ["C", 0.5, 1.0, 0.4154], ["C", 0.6667, 0.3333, 0.4154], ["C", 0.8333, 0.6667, 0.4154], ["C", 0.8333, 0.1667, 0.4154], ["Si", 1.0, 0.5, 0.3745], ["Si", 0.1667, 0.8333, 0.3745], ["Si", 0.0, 0.0, 0.3745], ["Si", 0.1667, 0.3333, 0.3745], ["Si", 0.3333, 0.6667, 0.3745], ["Si", 0.3333, 0.1667, 0.3745], ["Si", 0.5, 0.5, 0.3745], ["Si", 0.6667, 0.8333, 0.3745], ["Si", 0.5, 1.0, 0.3745], ["Si", 0.6667, 0.3333, 0.3745], ["Si", 0.8333, 0.6667, 0.3745], ["Si", 0.8333, 0.1667, 0.3745], ["C", 0.1667, 0.6667, 0.3609], ["C", 0.3333, 0.0, 0.3609], ["C", 0.1667, 0.1667, 0.3609], ["C", 0.3333, 0.5, 0.3609], ["C", 0.5, 0.8333, 0.3609], ["C", 0.5, 0.3333, 0.3609], ["C", 0.6667, 0.6667, 0.3609], ["C", 0.8333, 0.0, 0.3609], ["C", 0.6667, 0.1667, 0.3609], ["C", 0.8333, 0.5, 0.3609], ["C", 0.0, 0.8333, 0.3609], ["C", 0.0, 0.3333, 0.3609], ["H", 0.1667, 0.6667, 0.3378], ["H", 0.3333, 0.0, 0.3378], ["H", 0.1667, 0.1667, 0.3378], ["H", 0.3333, 0.5, 0.3378], ["H", 0.5, 0.8333, 0.3378], ["H", 0.5, 0.3333, 0.3378], ["H", 0.6667, 0.6667, 0.3378], ["H", 0.8333, 0.0, 0.3378], ["H", 0.6667, 0.1667, 0.3378], ["H", 0.8333, 0.5, 0.3378], ["H", 0.0, 0.8333, 0.3378], ["H", 0.0, 0.3333, 0.3378], ["Si", 0.006, 0.5035, 0.9979], ["Si", 0.1688, 0.8323, 0.0015], ["Si", 0.005, 0.0089, 0.0013], ["Si", 0.1719, 0.3384, 0.0004], ["Si", 0.3343, 0.6725, 0.9979], ["Si", 0.3369, 0.173, 0.9991], ["Si", 0.5027, 0.5064, 0.9994], ["Si", 0.6693, 0.8446, 0.9968], ["Si", 0.5034, 0.0075, 0.0005], ["Si", 0.6689, 0.339, 0.9991], ["Si", 0.8377, 0.6737, 0.9986], ["Si", 0.838, 0.1728, 0.0016], ["C", 0.1687, 0.6672, 0.0138], ["C", 0.3346, 0.004, 0.0129], ["C", 0.1717, 0.1724, 0.014], ["C", 0.3368, 0.5072, 0.0127], ["C", 0.5016, 0.8378, 0.0123], ["C", 0.503, 0.3389, 0.0135], ["C", 0.6703, 0.6754, 0.0114], ["C", 0.8351, 0.004, 0.0135], ["C", 0.6704, 0.1732, 0.0138], ["C", 0.8379, 0.5052, 0.0117], ["C", 0.0035, 0.8386, 0.0136], ["C", 0.0042, 0.3385, 0.0136], ["Si", 0.1669, 0.6661, 0.0543], ["Si", 0.3335, 0.0008, 0.0542], ["Si", 0.1679, 0.1678, 0.0546], ["Si", 0.334, 0.5016, 0.0539], ["Si", 0.5002, 0.8335, 0.0537], ["Si", 0.5005, 0.3343, 0.0541], ["Si", 0.6673, 0.6686, 0.0533], ["Si", 0.833, 1.0, 0.0543], ["Si", 0.6672, 0.1681, 0.0545], ["Si", 0.8342, 0.501, 0.0535], ["Si", 0.0003, 0.8339, 0.0544], ["Si", 0.0008, 0.3346, 0.0544], ["C", 0.1667, 0.5, 0.0679], ["C", 0.3333, 0.8333, 0.0679], ["C", 0.1667, 1.0, 0.0679], ["C", 0.3333, 0.3333, 0.0679], ["C", 0.5, 0.6667, 0.0679], ["C", 0.5, 0.1667, 0.0679], ["C", 0.6667, 0.5, 0.0679], ["C", 0.8333, 0.8333, 0.0679], ["C", 0.6667, 1.0, 0.0679], ["C", 0.8333, 0.3333, 0.0679], ["C", 0.0, 0.6667, 0.0679], ["C", 0.0, 0.1667, 0.0679], ["Si", 0.1667, 0.5, 0.1088], ["Si", 0.3333, 0.8333, 0.1088], ["Si", 0.1667, 1.0, 0.1088], ["Si", 0.3333, 0.3333, 0.1088], ["Si", 0.5, 0.6667, 0.1088], ["Si", 0.5, 0.1667, 0.1088], ["Si", 0.6667, 0.5, 0.1088], ["Si", 0.8333, 0.8333, 0.1088], ["Si", 0.6667, 1.0, 0.1088], ["Si", 0.8333, 0.3333, 0.1088], ["Si", 0.0, 0.6667, 0.1088], ["Si", 0.0, 0.1667, 0.1088], ["C", 0.1667, 0.6667, 0.1224], ["C", 0.3333, 0.0, 0.1224], ["C", 0.1667, 0.1667, 0.1224], ["C", 0.3333, 0.5, 0.1224], ["C", 0.5, 0.8333, 0.1224], ["C", 0.5, 0.3333, 0.1224], ["C", 0.6667, 0.6667, 0.1224], ["C", 0.8333, 0.0, 0.1224], ["C", 0.6667, 0.1667, 0.1224], ["C", 0.8333, 0.5, 0.1224], ["C", 0.0, 0.8333, 0.1224], ["C", 0.0, 0.3333, 0.1224], ["Si", 0.1667, 0.6667, 0.1632], ["Si", 0.3333, 0.0, 0.1632], ["Si", 0.1667, 0.1667, 0.1632], ["Si", 0.3333, 0.5, 0.1632], ["Si", 0.5, 0.8333, 0.1632], ["Si", 0.5, 0.3333, 0.1632], ["Si", 0.6667, 0.6667, 0.1632], ["Si", 0.8333, 0.0, 0.1632], ["Si", 0.6667, 0.1667, 0.1632], ["Si", 0.8333, 0.5, 0.1632], ["Si", 0.0, 0.8333, 0.1632], ["Si", 0.0, 0.3333, 0.1632], ["C", 1.0, 0.5, 0.1767], ["C", 0.1667, 0.8333, 0.1767], ["C", 0.0, 0.0, 0.1767], ["C", 0.1667, 0.3333, 0.1767], ["C", 0.3333, 0.6667, 0.1767], ["C", 0.3333, 0.1667, 0.1767], ["C", 0.5, 0.5, 0.1767], ["C", 0.6667, 0.8333, 0.1767], ["C", 0.5, 1.0, 0.1767], ["C", 0.6667, 0.3333, 0.1767], ["C", 0.8333, 0.6667, 0.1767], ["C", 0.8333, 0.1667, 0.1767], ["Si", 1.0, 0.5, 0.2176], ["Si", 0.1667, 0.8333, 0.2176], ["Si", 0.0, 0.0, 0.2176], ["Si", 0.1667, 0.3333, 0.2176], ["Si", 0.3333, 0.6667, 0.2176], ["Si", 0.3333, 0.1667, 0.2176], ["Si", 0.5, 0.5, 0.2176], ["Si", 0.6667, 0.8333, 0.2176], ["Si", 0.5, 1.0, 0.2176], ["Si", 0.6667, 0.3333, 0.2176], ["Si", 0.8333, 0.6667, 0.2176], ["Si", 0.8333, 0.1667, 0.2176], ["C", 0.1667, 0.6667, 0.2312], ["C", 0.3333, 0.0, 0.2312], ["C", 0.1667, 0.1667, 0.2312], ["C", 0.3333, 0.5, 0.2312], ["C", 0.5, 0.8333, 0.2312], ["C", 0.5, 0.3333, 0.2312], ["C", 0.6667, 0.6667, 0.2312], ["C", 0.8333, 0.0, 0.2312], ["C", 0.6667, 0.1667, 0.2312], ["C", 0.8333, 0.5, 0.2312], ["C", 0.0, 0.8333, 0.2312], ["C", 0.0, 0.3333, 0.2312], ["H", 0.1667, 0.6667, 0.2544], ["H", 0.3333, 0.0, 0.2544], ["H", 0.1667, 0.1667, 0.2544], ["H", 0.3333, 0.5, 0.2544], ["H", 0.5, 0.8333, 0.2544], ["H", 0.5, 0.3333, 0.2544], ["H", 0.6667, 0.6667, 0.2544], ["H", 0.8333, 0.0, 0.2544], ["H", 0.6667, 0.1667, 0.2544], ["H", 0.8333, 0.5, 0.2544], ["H", 0.0, 0.8333, 0.2544], ["H", 0.0, 0.3333, 0.2544], ["Zr", 0.2437, 0.3916, 0.7767], ["O", 0.614, 0.8898, 0.8086], ["O", 0.3537, 0.9945, 0.7322], ["O", 0.3281, 0.1877, 0.6261], ["O", 0.6233, 0.5525, 0.8465], ["O", 0.8316, 0.9887, 0.7642], ["Zr", 0.6695, 0.4971, 0.6516], ["Zr", 0.3246, 0.0229, 0.8862], ["Zr", 0.1764, 0.9516, 0.709], ["O", 0.0383, 0.2009, 0.672], ["O", 0.86, 0.4589, 0.7412], ["O", 0.1883, 0.1108, 0.7416], ["O", 0.6743, 0.8389, 0.6283], ["O", 0.7381, 0.6886, 0.7979], ["O", 0.5739, 0.1525, 0.6893], ["O", 0.0128, 0.0172, 0.9656], ["Zr", 0.506, 0.9498, 0.7092], ["O", 0.5037, 0.9889, 0.9082], ["O", 0.5352, 0.8681, 0.7463], ["O", 0.501, 0.502, 0.964], ["O", 0.4779, 0.3352, 0.6721], ["O", 0.0063, 0.5087, 0.6278], ["O", 0.1659, 0.3483, 0.6268], ["O", 0.0118, 0.1344, 0.9079], ["O", 0.398, 0.5759, 0.7931], ["O", 0.5377, 0.3041, 0.734], ["O", 0.6363, 0.4847, 0.9032], ["O", 0.3633, 0.4648, 0.7378], ["Zr", 0.6612, 0.037, 0.9383], ["O", 0.2384, 0.1063, 0.6789], ["O", 0.7773, 0.2489, 0.851], ["Zr", 0.8587, 0.9966, 0.6597], ["O", 0.9012, 0.8426, 0.9084], ["O", 0.5189, 0.0271, 0.9654], ["O", 0.0573, 0.4207, 0.8567], ["Zr", 0.19, 0.7237, 0.661], ["Zr", 0.8143, 0.6495, 0.8857], ["O", 0.099, 0.396, 0.7443], ["Zr", 0.5949, 0.1749, 0.8256], ["O", 0.4496, 0.6744, 0.8544], ["Zr", 0.0146, 0.2783, 0.9365], ["O", 0.8601, 0.8132, 0.8553], ["O", 0.3607, 0.4401, 0.9], ["Ta", 0.669, 0.0016, 0.7735], ["O", 0.9841, 0.9976, 0.6271], ["Ta", 0.921, 0.9876, 0.8777], ["O", 0.3815, 0.7357, 0.6904], ["O", 0.8562, 0.6947, 0.9632], ["O", 0.3466, 0.1854, 0.9637], ["Ta", 0.7255, 0.307, 0.7174], ["O", 0.3548, 0.2855, 0.789], ["O", 0.429, 0.21, 0.8439], ["Zr", 0.8477, 0.708, 0.709], ["Ta", 0.7898, 0.5651, 0.8172], ["Zr", 0.2615, 0.2891, 0.6592], ["O", 0.4896, 0.0192, 0.6274], ["Zr", 0.2098, 0.1569, 0.8284], ["O", 0.0236, 0.5018, 0.9624], ["Zr", 0.5127, 0.7125, 0.6602], ["O", 0.9593, 0.6206, 0.7962], ["O", 0.3534, 0.48, 0.6823], ["O", 0.1574, 0.8118, 0.9658], ["O", 0.6697, 0.3755, 0.8066], ["O", 0.2904, 0.3654, 0.8459], ["Zr", 0.5089, 0.8654, 0.8758], ["Zr", 0.5198, 0.469, 0.7129], ["Zr", 0.9038, 0.4051, 0.885], ["O", 0.1226, 0.5205, 0.6793], ["O", 0.9885, 0.1202, 0.8455], ["Zr", 0.4353, 0.1226, 0.6574], ["O", 0.8214, 0.6524, 0.6269], ["O", 0.1861, 0.876, 0.9141], ["O", 0.8161, 0.2413, 0.9138], ["O", 0.6774, 0.6297, 0.7338], ["O", 0.6849, 0.1377, 0.7383], ["Zr", 0.0386, 0.5405, 0.7656], ["O", 0.45, 0.9832, 0.8526], ["O", 0.3281, 0.9258, 0.6787], ["O", 0.3213, 0.6803, 0.9623], ["O", 0.5037, 0.0789, 0.7873], ["O", 0.1969, 0.6722, 0.74], ["O", 0.7438, 0.4861, 0.6923], ["O", 0.1756, 0.0038, 0.7966], ["O", 0.7257, 0.9481, 0.8844], ["Zr", 0.0194, 0.8643, 0.9436], ["O", 0.6493, 0.3269, 0.6275], ["Zr", 0.1757, 0.6699, 0.9336], ["O", 0.1677, 0.3312, 0.9652], ["Zr", 0.9559, 0.2693, 0.8231], ["O", 0.8416, 0.1748, 0.9657], ["O", 0.0536, 0.7462, 0.6886], ["Zr", 0.9784, 0.3439, 0.656], ["O", 0.6712, 0.8783, 0.9614], ["O", 0.313, 0.7111, 0.8959], ["O", 0.9983, 0.8331, 0.7398], ["O", 0.8601, 0.5389, 0.8549], ["O", 0.9529, 0.5986, 0.9069], ["Zr", 0.4679, 0.3852, 0.8712], ["Zr", 0.5068, 0.3511, 0.9409], ["O", 0.5039, 0.5172, 0.6279], ["Zr", 0.0264, 0.993, 0.7688], ["O", 0.6412, 0.6435, 0.6785], ["Zr", 0.5631, 0.6824, 0.817], ["O", 0.102, 0.4601, 0.9106], ["O", 0.658, 0.3392, 0.9634], ["O", 0.1681, 0.8269, 0.6271], ["O", 0.7778, 0.184, 0.7975], ["O", 0.9106, 0.8971, 0.6887], ["O", 0.6473, 0.9199, 0.679], ["O", 0.0923, 0.4425, 0.7981], ["O", 0.0786, 0.192, 0.7954], ["O", 0.1571, 0.0316, 0.866], ["Zr", 0.2609, 0.5124, 0.8761], ["O", 0.8468, 0.3008, 0.6886], ["Zr", 0.2414, 0.5409, 0.7158], ["Zr", 0.3899, 0.1506, 0.7641], ["O", 0.3428, 0.6831, 0.6299], ["O", 0.4234, 0.2182, 0.9028], ["O", 0.8424, 0.1692, 0.6284]]}, "structure_after_r2scan": {"lattice_angstrom": [[9.228, 5.328, 0.0], [-9.228, 5.328, 0.0], [0.0, 0.0, 46.282]], "sites_fractional": [["Si", 0.0009, 0.4999, 0.5925], ["Si", 0.166, 0.8302, 0.5926], ["Si", 0.9967, 0.9952, 0.5924], ["Si", 0.1651, 0.3324, 0.5916], ["Si", 0.334, 0.6663, 0.5932], ["Si", 0.3301, 0.1655, 0.5906], ["Si", 0.4999, 0.5001, 0.5919], ["Si", 0.6676, 0.8307, 0.5925], ["Si", 0.4978, 0.9987, 0.5922], ["Si", 0.6643, 0.3264, 0.5911], ["Si", 0.8317, 0.6622, 0.5923], ["Si", 0.8316, 0.1611, 0.5924], ["C", 0.1676, 0.6648, 0.5789], ["C", 0.3311, 0.9986, 0.5785], ["C", 0.1632, 0.1646, 0.5785], ["C", 0.3329, 0.4995, 0.5791], ["C", 0.5001, 0.8319, 0.5795], ["C", 0.4993, 0.3325, 0.5784], ["C", 0.6665, 0.665, 0.5785], ["C", 0.8318, 0.9967, 0.5785], ["C", 0.6664, 0.1625, 0.5784], ["C", 0.8327, 0.4962, 0.5789], ["C", 0.9989, 0.8298, 0.5792], ["C", 0.9979, 0.3314, 0.579], ["Si", 0.167, 0.6662, 0.538], ["Si", 0.3327, 0.9995, 0.5378], ["Si", 0.1656, 0.166, 0.5377], ["Si", 0.3334, 0.5003, 0.5379], ["Si", 0.4999, 0.833, 0.5382], ["Si", 0.5, 0.3336, 0.5376], ["Si", 0.6667, 0.6665, 0.5378], ["Si", 0.8327, 0.9992, 0.5378], ["Si", 0.6668, 0.1657, 0.5377], ["Si", 0.8335, 0.4993, 0.5379], ["Si", 0.9997, 0.8326, 0.5381], ["Si", 0.9993, 0.333, 0.5379], ["C", 0.1667, 0.5, 0.5242], ["C", 0.3333, 0.8333, 0.5242], ["C", 0.1667, 1.0, 0.5242], ["C", 0.3333, 0.3333, 0.5242], ["C", 0.5, 0.6667, 0.5242], ["C", 0.5, 0.1667, 0.5242], ["C", 0.6667, 0.5, 0.5242], ["C", 0.8333, 0.8333, 0.5242], ["C", 0.6667, 1.0, 0.5242], ["C", 0.8333, 0.3333, 0.5242], ["C", 0.0, 0.6667, 0.5242], ["C", 0.0, 0.1667, 0.5242], ["Si", 0.1667, 0.5, 0.4833], ["Si", 0.3333, 0.8333, 0.4833], ["Si", 0.1667, 1.0, 0.4833], ["Si", 0.3333, 0.3333, 0.4833], ["Si", 0.5, 0.6667, 0.4833], ["Si", 0.5, 0.1667, 0.4833], ["Si", 0.6667, 0.5, 0.4833], ["Si", 0.8333, 0.8333, 0.4833], ["Si", 0.6667, 1.0, 0.4833], ["Si", 0.8333, 0.3333, 0.4833], ["Si", 0.0, 0.6667, 0.4833], ["Si", 0.0, 0.1667, 0.4833], ["C", 0.1667, 0.6667, 0.4697], ["C", 0.3333, 0.0, 0.4697], ["C", 0.1667, 0.1667, 0.4697], ["C", 0.3333, 0.5, 0.4697], ["C", 0.5, 0.8333, 0.4697], ["C", 0.5, 0.3333, 0.4697], ["C", 0.6667, 0.6667, 0.4697], ["C", 0.8333, 0.0, 0.4697], ["C", 0.6667, 0.1667, 0.4697], ["C", 0.8333, 0.5, 0.4697], ["C", 0.0, 0.8333, 0.4697], ["C", 0.0, 0.3333, 0.4697], ["Si", 0.1667, 0.6667, 0.4289], ["Si", 0.3333, 0.0, 0.4289], ["Si", 0.1667, 0.1667, 0.4289], ["Si", 0.3333, 0.5, 0.4289], ["Si", 0.5, 0.8333, 0.4289], ["Si", 0.5, 0.3333, 0.4289], ["Si", 0.6667, 0.6667, 0.4289], ["Si", 0.8333, 0.0, 0.4289], ["Si", 0.6667, 0.1667, 0.4289], ["Si", 0.8333, 0.5, 0.4289], ["Si", 0.0, 0.8333, 0.4289], ["Si", 0.0, 0.3333, 0.4289], ["C", 1.0, 0.5, 0.4154], ["C", 0.1667, 0.8333, 0.4154], ["C", 0.0, 0.0, 0.4154], ["C", 0.1667, 0.3333, 0.4154], ["C", 0.3333, 0.6667, 0.4154], ["C", 0.3333, 0.1667, 0.4154], ["C", 0.5, 0.5, 0.4154], ["C", 0.6667, 0.8333, 0.4154], ["C", 0.5, 1.0, 0.4154], ["C", 0.6667, 0.3333, 0.4154], ["C", 0.8333, 0.6667, 0.4154], ["C", 0.8333, 0.1667, 0.4154], ["Si", 1.0, 0.5, 0.3745], ["Si", 0.1667, 0.8333, 0.3745], ["Si", 0.0, 0.0, 0.3745], ["Si", 0.1667, 0.3333, 0.3745], ["Si", 0.3333, 0.6667, 0.3745], ["Si", 0.3333, 0.1667, 0.3745], ["Si", 0.5, 0.5, 0.3745], ["Si", 0.6667, 0.8333, 0.3745], ["Si", 0.5, 1.0, 0.3745], ["Si", 0.6667, 0.3333, 0.3745], ["Si", 0.8333, 0.6667, 0.3745], ["Si", 0.8333, 0.1667, 0.3745], ["C", 0.1667, 0.6667, 0.3609], ["C", 0.3333, 0.0, 0.3609], ["C", 0.1667, 0.1667, 0.3609], ["C", 0.3333, 0.5, 0.3609], ["C", 0.5, 0.8333, 0.3609], ["C", 0.5, 0.3333, 0.3609], ["C", 0.6667, 0.6667, 0.3609], ["C", 0.8333, 0.0, 0.3609], ["C", 0.6667, 0.1667, 0.3609], ["C", 0.8333, 0.5, 0.3609], ["C", 0.0, 0.8333, 0.3609], ["C", 0.0, 0.3333, 0.3609], ["H", 0.1667, 0.6667, 0.3378], ["H", 0.3333, 0.0, 0.3378], ["H", 0.1667, 0.1667, 0.3378], ["H", 0.3333, 0.5, 0.3378], ["H", 0.5, 0.8333, 0.3378], ["H", 0.5, 0.3333, 0.3378], ["H", 0.6667, 0.6667, 0.3378], ["H", 0.8333, 0.0, 0.3378], ["H", 0.6667, 0.1667, 0.3378], ["H", 0.8333, 0.5, 0.3378], ["H", 0.0, 0.8333, 0.3378], ["H", 0.0, 0.3333, 0.3378], ["Si", 0.0031, 0.5033, 0.9988], ["Si", 0.167, 0.8319, 0.0012], ["Si", 0.0017, 0.0054, 0.002], ["Si", 0.1666, 0.3345, 0.0], ["Si", 0.3324, 0.6697, 0.999], ["Si", 0.3324, 0.1682, 0.9999], ["Si", 0.4998, 0.5009, 0.9991], ["Si", 0.6662, 0.8379, 0.9987], ["Si", 0.5002, 0.0046, 0.0012], ["Si", 0.665, 0.3357, 0.9989], ["Si", 0.8378, 0.6739, 0.9986], ["Si", 0.8349, 0.169, 0.0016], ["C", 0.1672, 0.667, 0.0141], ["C", 0.3324, 0.0015, 0.0135], ["C", 0.1683, 0.17, 0.0143], ["C", 0.334, 0.503, 0.0124], ["C", 0.4997, 0.8355, 0.0131], ["C", 0.4996, 0.3349, 0.0137], ["C", 0.6676, 0.6702, 0.0116], ["C", 0.8328, 0.0009, 0.0141], ["C", 0.6685, 0.171, 0.0137], ["C", 0.8345, 0.5034, 0.0116], ["C", 0.0023, 0.8376, 0.014], ["C", 0.0008, 0.3364, 0.0135], ["Si", 0.1667, 0.6663, 0.0544], ["Si", 0.333, 0.0002, 0.0544], ["Si", 0.1674, 0.1674, 0.0547], ["Si", 0.3333, 0.5005, 0.0538], ["Si", 0.4997, 0.8331, 0.054], ["Si", 0.4999, 0.3335, 0.0542], ["Si", 0.6668, 0.6673, 0.0535], ["Si", 0.8328, 0.9996, 0.0546], ["Si", 0.6671, 0.1679, 0.0544], ["Si", 0.8334, 0.5005, 0.0534], ["Si", 0.0003, 0.8339, 0.0546], ["Si", 0.0002, 0.3342, 0.0543], ["C", 0.1667, 0.5, 0.0679], ["C", 0.3333, 0.8333, 0.0679], ["C", 0.1667, 1.0, 0.0679], ["C", 0.3333, 0.3333, 0.0679], ["C", 0.5, 0.6667, 0.0679], ["C", 0.5, 0.1667, 0.0679], ["C", 0.6667, 0.5, 0.0679], ["C", 0.8333, 0.8333, 0.0679], ["C", 0.6667, 1.0, 0.0679], ["C", 0.8333, 0.3333, 0.0679], ["C", 0.0, 0.6667, 0.0679], ["C", 0.0, 0.1667, 0.0679], ["Si", 0.1667, 0.5, 0.1088], ["Si", 0.3333, 0.8333, 0.1088], ["Si", 0.1667, 1.0, 0.1088], ["Si", 0.3333, 0.3333, 0.1088], ["Si", 0.5, 0.6667, 0.1088], ["Si", 0.5, 0.1667, 0.1088], ["Si", 0.6667, 0.5, 0.1088], ["Si", 0.8333, 0.8333, 0.1088], ["Si", 0.6667, 1.0, 0.1088], ["Si", 0.8333, 0.3333, 0.1088], ["Si", 0.0, 0.6667, 0.1088], ["Si", 0.0, 0.1667, 0.1088], ["C", 0.1667, 0.6667, 0.1224], ["C", 0.3333, 0.0, 0.1224], ["C", 0.1667, 0.1667, 0.1224], ["C", 0.3333, 0.5, 0.1224], ["C", 0.5, 0.8333, 0.1224], ["C", 0.5, 0.3333, 0.1224], ["C", 0.6667, 0.6667, 0.1224], ["C", 0.8333, 0.0, 0.1224], ["C", 0.6667, 0.1667, 0.1224], ["C", 0.8333, 0.5, 0.1224], ["C", 0.0, 0.8333, 0.1224], ["C", 0.0, 0.3333, 0.1224], ["Si", 0.1667, 0.6667, 0.1632], ["Si", 0.3333, 0.0, 0.1632], ["Si", 0.1667, 0.1667, 0.1632], ["Si", 0.3333, 0.5, 0.1632], ["Si", 0.5, 0.8333, 0.1632], ["Si", 0.5, 0.3333, 0.1632], ["Si", 0.6667, 0.6667, 0.1632], ["Si", 0.8333, 0.0, 0.1632], ["Si", 0.6667, 0.1667, 0.1632], ["Si", 0.8333, 0.5, 0.1632], ["Si", 0.0, 0.8333, 0.1632], ["Si", 0.0, 0.3333, 0.1632], ["C", 1.0, 0.5, 0.1767], ["C", 0.1667, 0.8333, 0.1767], ["C", 0.0, 0.0, 0.1767], ["C", 0.1667, 0.3333, 0.1767], ["C", 0.3333, 0.6667, 0.1767], ["C", 0.3333, 0.1667, 0.1767], ["C", 0.5, 0.5, 0.1767], ["C", 0.6667, 0.8333, 0.1767], ["C", 0.5, 1.0, 0.1767], ["C", 0.6667, 0.3333, 0.1767], ["C", 0.8333, 0.6667, 0.1767], ["C", 0.8333, 0.1667, 0.1767], ["Si", 1.0, 0.5, 0.2176], ["Si", 0.1667, 0.8333, 0.2176], ["Si", 0.0, 0.0, 0.2176], ["Si", 0.1667, 0.3333, 0.2176], ["Si", 0.3333, 0.6667, 0.2176], ["Si", 0.3333, 0.1667, 0.2176], ["Si", 0.5, 0.5, 0.2176], ["Si", 0.6667, 0.8333, 0.2176], ["Si", 0.5, 1.0, 0.2176], ["Si", 0.6667, 0.3333, 0.2176], ["Si", 0.8333, 0.6667, 0.2176], ["Si", 0.8333, 0.1667, 0.2176], ["C", 0.1667, 0.6667, 0.2312], ["C", 0.3333, 0.0, 0.2312], ["C", 0.1667, 0.1667, 0.2312], ["C", 0.3333, 0.5, 0.2312], ["C", 0.5, 0.8333, 0.2312], ["C", 0.5, 0.3333, 0.2312], ["C", 0.6667, 0.6667, 0.2312], ["C", 0.8333, 0.0, 0.2312], ["C", 0.6667, 0.1667, 0.2312], ["C", 0.8333, 0.5, 0.2312], ["C", 0.0, 0.8333, 0.2312], ["C", 0.0, 0.3333, 0.2312], ["H", 0.1667, 0.6667, 0.2544], ["H", 0.3333, 0.0, 0.2544], ["H", 0.1667, 0.1667, 0.2544], ["H", 0.3333, 0.5, 0.2544], ["H", 0.5, 0.8333, 0.2544], ["H", 0.5, 0.3333, 0.2544], ["H", 0.6667, 0.6667, 0.2544], ["H", 0.8333, 0.0, 0.2544], ["H", 0.6667, 0.1667, 0.2544], ["H", 0.8333, 0.5, 0.2544], ["H", 0.0, 0.8333, 0.2544], ["H", 0.0, 0.3333, 0.2544], ["Zr", 0.2226, 0.3193, 0.7734], ["O", 0.5852, 0.8118, 0.8038], ["O", 0.343, 0.9542, 0.7319], ["O", 0.3249, 0.1714, 0.6262], ["O", 0.6073, 0.4879, 0.8464], ["O", 0.8145, 0.9312, 0.7633], ["Zr", 0.6673, 0.4769, 0.6509], ["Zr", 0.3269, 0.9689, 0.8851], ["Zr", 0.1682, 0.923, 0.7084], ["O", 0.0365, 0.182, 0.672], ["O", 0.8515, 0.4066, 0.7419], ["O", 0.1837, 0.0701, 0.7446], ["O", 0.672, 0.8259, 0.6284], ["O", 0.7182, 0.6217, 0.7987], ["O", 0.5646, 0.1229, 0.6885], ["O", 0.0053, 0.0152, 0.9659], ["Zr", 0.4977, 0.9156, 0.7073], ["O", 0.4917, 0.923, 0.9088], ["O", 0.5187, 0.8173, 0.7429], ["O", 0.4967, 0.4885, 0.9638], ["O", 0.475, 0.3114, 0.6714], ["O", 0.0111, 0.5029, 0.6286], ["O", 0.1635, 0.3354, 0.6273], ["O", 0.0122, 0.0358, 0.91], ["O", 0.3712, 0.4893, 0.794], ["O", 0.5384, 0.2733, 0.7336], ["O", 0.633, 0.4206, 0.9032], ["O", 0.3561, 0.4188, 0.7369], ["Zr", 0.6441, 0.0064, 0.9405], ["O", 0.2346, 0.0863, 0.6801], ["O", 0.7694, 0.1772, 0.8511], ["Zr", 0.8553, 0.9778, 0.6598], ["O", 0.8881, 0.7664, 0.9079], ["O", 0.509, 0.0188, 0.966], ["O", 0.0547, 0.3575, 0.8552], ["Zr", 0.1818, 0.6967, 0.6595], ["Zr", 0.8185, 0.5757, 0.8876], ["O", 0.0927, 0.351, 0.7419], ["Zr", 0.588, 0.1094, 0.8256], ["O", 0.4333, 0.609, 0.8545], ["Zr", 0.0039, 0.1885, 0.9374], ["O", 0.8708, 0.7321, 0.8541], ["O", 0.3708, 0.3863, 0.9032], ["Ta", 0.6487, 0.9391, 0.7717], ["O", 0.985, 0.989, 0.6274], ["Ta", 0.9186, 0.9057, 0.875], ["O", 0.3725, 0.7055, 0.6888], ["O", 0.863, 0.7046, 0.9637], ["O", 0.3317, 0.1706, 0.9644], ["Ta", 0.7213, 0.2677, 0.7159], ["O", 0.3368, 0.2094, 0.7909], ["O", 0.4169, 0.1375, 0.8458], ["Zr", 0.8413, 0.681, 0.7068], ["Ta", 0.778, 0.505, 0.8187], ["Zr", 0.2552, 0.2648, 0.659], ["O", 0.4905, 0.0061, 0.6271], ["Zr", 0.1966, 0.0896, 0.8285], ["O", 0.0218, 0.5131, 0.9636], ["Zr", 0.5078, 0.6861, 0.659], ["O", 0.9476, 0.5587, 0.7979], ["O", 0.3511, 0.4558, 0.6817], ["O", 0.1576, 0.8174, 0.9655], ["O", 0.6587, 0.3132, 0.8081], ["O", 0.2801, 0.2952, 0.8505], ["Zr", 0.5037, 0.7969, 0.8773], ["Zr", 0.5184, 0.4379, 0.7122], ["Zr", 0.9021, 0.3293, 0.8846], ["O", 0.1142, 0.4959, 0.6803], ["O", 0.9804, 0.0553, 0.8457], ["Zr", 0.4257, 0.0961, 0.657], ["O", 0.8171, 0.6405, 0.6275], ["O", 0.1769, 0.8275, 0.913], ["O", 0.8132, 0.1574, 0.9124], ["O", 0.6766, 0.5937, 0.7336], ["O", 0.6691, 0.0937, 0.7371], ["Zr", 0.0298, 0.488, 0.7661], ["O", 0.4533, 0.9197, 0.8531], ["O", 0.3191, 0.8992, 0.6783], ["O", 0.3228, 0.6763, 0.9635], ["O", 0.4914, 0.021, 0.7868], ["O", 0.1906, 0.6282, 0.742], ["O", 0.7416, 0.4555, 0.6915], ["O", 0.1146, 0.9155, 0.8019], ["O", 0.7213, 0.865, 0.8783], ["Zr", 0.0232, 0.8654, 0.9412], ["O", 0.6523, 0.3145, 0.6267], ["Zr", 0.1712, 0.6471, 0.935], ["O", 0.153, 0.319, 0.9649], ["Zr", 0.9454, 0.2041, 0.8226], ["O", 0.8358, 0.1591, 0.9658], ["O", 0.0462, 0.7191, 0.6875], ["Zr", 0.9795, 0.3261, 0.655], ["O", 0.6658, 0.8603, 0.9631], ["O", 0.3018, 0.6426, 0.8979], ["O", 0.9913, 0.7938, 0.7381], ["O", 0.8394, 0.4548, 0.8554], ["O", 0.9579, 0.5245, 0.9056], ["Zr", 0.4619, 0.3198, 0.8715], ["Zr", 0.4875, 0.3299, 0.9402], ["O", 0.5037, 0.5069, 0.6281], ["Zr", 0.009, 0.9363, 0.7697], ["O", 0.6389, 0.6198, 0.679], ["Zr", 0.5391, 0.6096, 0.8165], ["O", 0.0864, 0.3635, 0.9097], ["O", 0.6468, 0.33, 0.9635], ["O", 0.1703, 0.8199, 0.6276], ["O", 0.7601, 0.1123, 0.7981], ["O", 0.9095, 0.8786, 0.6886], ["O", 0.6411, 0.8912, 0.6792], ["O", 0.0744, 0.3737, 0.796], ["O", 0.0652, 0.132, 0.7954], ["O", 0.147, 0.9641, 0.8657], ["Zr", 0.2517, 0.4437, 0.879], ["O", 0.8423, 0.2602, 0.6879], ["Zr", 0.2386, 0.5087, 0.7157], ["Zr", 0.4034, 0.1154, 0.7619], ["O", 0.3407, 0.6699, 0.6296], ["O", 0.4155, 0.157, 0.9039], ["O", 0.8379, 0.1567, 0.6282]]}, "definitions": "The barrier for holes is the channel's valence edge less the insulator's, and that for electrons is the insulator's conduction edge less the channel's. By our own rule, the glass's valence edge passes over one filled level for every 20 anions, which in oxides usually puts it 0.2 to 0.7 eV under the highest, and with nitrogen can put it further. Its conduction edge passes over up to as many empty levels that are spread over fewer than ten atoms.", "run_times": ["r²SCAN and HSE06 on the channel's crystal (8 atoms): 8 s on 16 vCPUs (Intel Xeon).", "melt, quench and vibrations of the glass with PET-MAD, 6 runs (107 atoms): 2,308 to 2,404 s each on 4 vCPUs (AMD EPYC).", "r²SCAN relaxation of the glass in the DFT code, 6 runs (107 atoms): 113 to 614 s each on 16 vCPUs (AMD EPYC, Intel Xeon).", "levels of the glass in the DFT code, once with HSE06 and twice with dielectric-dependent PBE0, 6 runs (107 atoms): 336 to 632 s each on 16 vCPUs (AMD EPYC, Intel Xeon).", "melt and quench of the insulator on the channel with PET-MAD, 10 runs (287 atoms): 850 to 3,251 s each on 16 vCPUs (AMD EPYC, Intel Xeon).", "r²SCAN relaxation of the stack in the DFT code, 10 runs (383 atoms): 205 to 631 s each on 16 vCPUs (AMD EPYC, Intel Xeon)."]}